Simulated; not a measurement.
{"subject": "Diffusion of one W adatom on Ta(110) with Zr in a quarter of its top layer", "series": ["Adatoms on Ta(110) with Zr in a quarter of its top layer, in which the adatom changes", "W adatoms on Ta(110), with a solute in a quarter of its top layer, in which the solute changes"], "method": {"r²SCAN+rVV10": "Plane-wave PAW in the DFT code, with a cutoff of 450 eV (the middle of a smooth one), 3 × 3 k-points centred on Γ, Gaussian smearing of 0.15 eV extrapolated to zero, and a dipole correction. Spin is collinear, with a free moment. Each site and saddle is converged to 0.03 eV/Å on DFT's own forces, and each saddle's DFT curvature along its path is negative or nearly zero, unless a doubt says otherwise. Forces had an SCF tolerance of 1e-6 eV an atom, which is looser than the default. Each energy had the default, and the program's search for lower electronic states. In a magnetic slab that search keeps the order of the slab's moments.", "PBEsol": "Converged in the same way at its own lattice constant (-0.4%), with a cutoff of 420 eV. Its points began at r²SCAN+rVV10's, and it had no search of its own for other sites or paths.", "RPBE": "Converged in the same way at its own lattice constant (+1.4%), with a cutoff of 420 eV. Its points began at r²SCAN+rVV10's, and it had no search of its own for other sites or paths.", "search": "The learned potential PET-MAD-S v1.6.0 and then PET-OMAD-S v1.0.0, corrected to this case's 34 r²SCAN+rVV10 points, proposed the structures. From 13 unlike places it found 2 sites and traced 4 paths between sites, and 2 exchanges with one surface atom, of which DFT followed the lowest if it came within about 0.6 eV of the hops. Every energy here is DFT's, but which sites a saddle joins, and the stability of each point in other directions, rest on that corrected potential.", "left_out": "The energies have no zero-point or thermal part, and no spin–orbit coupling. The cell is neutral, and the surface has no defects but those named."}, "known_errors": ["No measurement on a strained, capped, alloyed or partly covered metal was compared. Against 87 measured barriers on flat faces, mostly of metals, r²SCAN+rVV10's median error is 26% (0.08 eV), more often too high than too low, which misses our mark of 20%. Between cases that share an adatom or a substrate and differ by over 0.1 eV, it has the right order in 169 of 186 pairs, with a mean error of 47% of the mean difference. The measurements have errors too, and those of different laboratories sometimes differ severalfold. On the 67 that all three have, the median errors are 25% in r²SCAN+rVV10, 26% in PBEsol and 19% in RPBE.", "Against 26 measured adsorption energies of metal atoms, nearly all on metals, r²SCAN+rVV10's median error is 26% (0.53 eV; always guessing the measured median gives 15%), and it binds too strongly in 21. That misses our mark of 10%.", "A harder search from other starts, begun on another potential, was made for 24 random cases of this sort. It changed none of 31 barriers by over 0.03 eV, and 2 more had a value in only one of the searches. Rearranged structures are only met by chance, and it met one over 0.1 eV below the usual search's lowest in 1 of those cases. In one its lowest site was 1.6 eV (20%) higher.", "In 15 random cases on flat metals, two more layers with a finer k-mesh and more vacuum changed barriers by a mean of 0.01 eV (2% of their mean size) and at most 0.03 eV, and adsorption energies by a mean of 0.04 eV (1% or less of their mean size) and at most 0.14 eV. In 1 case the larger cell gave no barrier. In one more the two cells' lowest sites were unlike structures, 2.8 eV apart.", "In 11 random cases on flat metals, a wider cell changed barriers by a mean of 0.01 eV (3% of their mean size) and at most 0.07 eV, and adsorption energies by a mean of 0.04 eV (1% of their mean size) and at most 0.11 eV. In one more the two cells' lowest sites were unlike structures, 1.1 eV apart."], "meanings": "An adsorption energy is from the clean slab and the free atom, and is negative where the atom binds. A barrier for hopping is the highest saddle on the lowest route that was found from the adatom's lowest site to a copy of it, less that site's energy. A structure counts as rearranged, and not as a site, if an atom of the slab has left its place, or if the adatom lies over 2 Å below where it would touch the slab from above (by covalent radii). In an exchange the adatom takes a surface atom's place, and that atom becomes the adatom. Its barrier also counts from the lowest site.", "doubts": ["Some of these results are doubtful; see the notes after them."], "energies_eV": {"barrier for hopping, in the easiest direction": {"r²SCAN+rVV10": 1.616, "PBEsol": 1.605, "RPBE": 1.554}, "barrier for exchange with a surface atom": {"r²SCAN+rVV10": 2.121, "PBEsol": 2.162, "RPBE": 2.233}, "adsorption energy": {"r²SCAN+rVV10": -6.605, "PBEsol": -7.339, "RPBE": -6.178}}, "agreement_between_methods": ["The barrier for hopping spans 0.062 eV among these 3 methods, or 4% of their mean size.", "The adsorption energy spans 1.161 eV among these 3 methods, or 17% of their mean size.", "Of the easiest hop and exchange, the easiest hop is lower in r²SCAN+rVV10, PBEsol and RPBE.", "They agree on the sign of each energy that more than one of them gives."], "rates_per_second": {"about": "At 25, 100, 250 and 400 °C, for crossing one copy of that saddle from the site that its barrier counts from, by transition-state theory with no tunnelling or recrossing. Every method takes r²SCAN+rVV10's prefactors, which treat the adatom alone, on a held slab, as a quantum harmonic oscillator. The prefactors haven't been checked against measurements, and an error of 0.1 eV in a barrier changes a rate 49-fold at 25 °C and 5.6-fold at 400 °C.", "hopping, in the easiest direction": {"prefactor": "3.2e12, 3.1e12, 3.1e12, 3.1e12 (from vibrations of 2.4, 2.8 and 5.0 THz at the site, and 2.5 and 4.4 THz across the saddle)", "r²SCAN+rVV10": "1.5e-15, 4.7e-10, 8.5e-4, 2.5e0", "PBEsol": "2.3e-15, 6.6e-10, 1.1e-3, 3.0e0", "RPBE": "1.7e-14, 3.2e-9, 3.3e-3, 7.2e0", "fastest_over_slowest": "11, 6.9, 4, 2.9"}, "exchange with a surface atom": {"prefactor": "3.2e12, 3.1e12, 3.1e12, 3.1e12 (assumed to be that for hopping in the easiest direction, so these rates may be tenfold off or more)", "r²SCAN+rVV10": "4.4e-24, 7.1e-17, 1.2e-8, 4.1e-4", "PBEsol": "9.0e-25, 2.0e-17, 4.6e-9, 2.0e-4", "RPBE": "5.7e-26, 2.2e-18, 9.6e-10, 6.0e-5", "fastest_over_slowest": "78, 33, 12, 6.9"}}, "routes_in_r²SCAN+rVV10": {"barrier for hopping, in the easiest direction": "Routes of this height span the whole plane. On the corrected potential one of them has 2 moves, of 3.4 and 2.3 Å, and advances by (5.7, 0.0) Å.", "barrier for exchange with a surface atom": "On the corrected potential the Ta atom that is pushed out ends 3.6 Å from where the adatom was."}, "sites_and_saddles_in_r²SCAN+rVV10": {"lowest site": {"place": "0.4 Å from a threefold site", "nearest_neighbours_A": "2 Ta at 2.51, 1 Ta at 2.60, 1 Zr at 3.01", "height_over_the_clean_slab's_outermost_atom_A": 1.4, "most_displaced_atom_of_the_slab": "Ta, by 0.12 Å", "adatom's_Bader_charge_e": -0.8, "adatom's_Hirshfeld_moment_muB": 0.0, "change_in_the_work_function_eV": -0.26, "atoms_around_the_adatom_A": "W 0.00 0.00 0.00; Ta -0.68 -1.62 -1.79; Ta 1.30 1.18 -1.79; Ta -1.66 1.17 -1.62; Zr 2.22 -1.57 -1.29; Ta 0.33 -0.23 -4.00; Zr -3.49 -1.52 -1.33; Zr 0.27 3.79 -1.33"}, "saddle of the hop": {"energy_over_the_lowest_site_eV": 1.616, "place": "0.4 Å from a short bridge", "nearest_neighbours_A": "1 Ta at 2.38, 1 Zr at 2.58", "height_over_the_clean_slab's_outermost_atom_A": 1.6, "most_displaced_atom_of_the_slab": "Ta, by 0.28 Å", "adatom's_Bader_charge_e": -0.67, "adatom's_Hirshfeld_moment_muB": 1.27, "cell's_moment_muB": 1.21, "change_in_the_work_function_eV": -0.25, "adatom's_rough_share_of_the_motion_along_the_path": 0.91, "atoms_around_the_adatom_A": "W 0.00 0.00 0.00; Ta -1.18 0.27 -2.05; Zr 1.96 0.11 -1.67; Ta -0.04 -2.33 -1.77; Ta 0.76 2.67 -1.76; Ta -2.11 2.98 -1.87"}, "saddle of the exchange": {"energy_over_the_lowest_site_eV": 2.121, "nearest_neighbours_A": "2 Ta at 2.40, 1 Ta at 2.46, 1 Ta at 2.85, 1 Zr at 2.91", "height_over_the_clean_slab's_outermost_atom_A": 0.32, "most_displaced_atom_of_the_slab": "Ta, by 0.83 Å", "adatom's_Bader_charge_e": -0.96, "adatom's_Hirshfeld_moment_muB": 0.0, "change_in_the_work_function_eV": 0.09, "adatom's_rough_share_of_the_motion_along_the_path": 0.45, "atoms_around_the_adatom_A": "W 0.00 0.00 0.00; Ta -0.66 -2.22 -0.65; Ta 1.87 1.37 -0.65; Ta -1.99 1.41 -0.34; Ta 0.56 -0.39 -2.77; Zr 2.36 -1.67 -0.32; Ta -2.27 -0.34 -2.70; Ta -0.44 2.26 -2.70; Zr -3.34 -1.65 -0.20; Zr 0.45 3.70 -0.20"}, "end of the exchange": {"nearest_neighbours_A": "1 Ta at 2.55, 2 Ta at 2.70, 2 Ta at 2.80, 2 Ta at 2.95", "height_over_the_clean_slab's_outermost_atom_A": -0.37, "most_displaced_atom_of_the_slab": "Ta, by 2.42 Å, with its neighbours 1 W at 2.55, 2 Ta at 2.62 Å", "place": "in the place of the atom that it pushed out", "adatom's_Bader_charge_e": -0.87, "adatom's_Hirshfeld_moment_muB": 0.03, "cell's_moment_muB": 0.41, "change_in_the_work_function_eV": -0.41, "atoms_around_the_adatom_A": "W 0.00 0.00 0.00; Ta -1.41 1.00 1.87; Ta 0.86 1.39 -2.14; Ta -1.03 -1.27 -2.14; Ta 2.80 0.03 0.09; Ta 0.90 -2.65 0.09; Ta -2.95 0.03 -0.01; Ta -1.01 2.77 -0.01; Ta 1.84 -1.30 -2.15; Zr -1.94 -2.58 0.44; Zr 1.79 2.69 0.44; Ta -2.02 1.43 -2.22"}, "other site 1": {"energy_over_the_lowest_site_eV": 0.9, "place": "0.3 Å from a long bridge (the lattice's own site)", "nearest_neighbours_A": "1 Ta at 2.39, 1 Zr at 2.65, 2 Ta at 2.78", "height_over_the_clean_slab's_outermost_atom_A": 1.45, "most_displaced_atom_of_the_slab": "Ta, by 0.22 Å", "adatom's_Bader_charge_e": -0.75, "adatom's_Hirshfeld_moment_muB": 0.14, "cell's_moment_muB": 1.61, "change_in_the_work_function_eV": -0.27, "atoms_around_the_adatom_A": "W 0.00 0.00 0.00; Ta 0.86 1.21 -1.88; Zr -1.23 -1.75 -1.57; Ta 1.66 -1.55 -1.60; Ta -2.02 1.05 -1.60; Ta -0.20 -0.28 -4.05"}}, "clean_surface": {"work_function_eV": {"r²SCAN+rVV10": 4.65, "PBEsol": 4.61, "RPBE": 4.34}, "top_layer's_d_band_centre_from_the_Fermi_level_eV": {"r²SCAN+rVV10": {"Ta": 1.26, "Zr": 1.73}}, "largest_Hirshfeld_moment_of_an_atom_muB": {"r²SCAN+rVV10": 0.16, "PBEsol": 0.0, "RPBE": 0.0}}, "free_atom": {"moment_muB": {"r²SCAN+rVV10": 6.0, "PBEsol": 6.0, "RPBE": 6.0}, "note": "Each is that method's lowest state, while the real atom has 4 unpaired electrons (by ASE's table)."}, "notes_on_the_results": {"doubts": ["For the other site 1, the program warned in r²SCAN+rVV10 that it couldn't confirm the electronic state as the lowest.", "The clean slab is magnetic in r²SCAN+rVV10 (up to 0.16 μB on an atom), but not in PBEsol and RPBE. That magnetism may be an error of the functional, which its values then carry."]}, "run_times": ["r²SCAN+rVV10 relaxation of a bulk metal in the DFT code (1 atoms): 12 s on 8 vCPUs (AMD EPYC).", "r²SCAN+rVV10 relaxation of a clean slab (64 atoms): 1,816 s on 16 vCPUs (AMD EPYC).", "search for sites and paths on the learned potential PET-MAD-S v1.6.0 (65 atoms): 270 s on 8 vCPUs (AMD EPYC).", "r²SCAN+rVV10 single points that steer the search in the DFT code, 6 runs (65 atoms): 16 to 48 s each on one H100.", "search for sites and paths on the learned potential PET-OMAD-S v1.0.0, corrected to the DFT points so far, 4 runs (65 atoms): 144 to 226 s each on 8 vCPUs (AMD EPYC, Intel Xeon).", "r²SCAN+rVV10 points that settle a minimum, and its search for lower states, in the DFT code, 3 runs (65 atoms): 71 to 121 s each on one H100.", "r²SCAN+rVV10 points that settle a saddle, and its search for lower states, in the DFT code, 3 runs (65 atoms): 79 to 97 s each on one H100.", "r²SCAN+rVV10 single point of a clean slab, with the search for lower states, in the DFT code (64 atoms): 5,531 s on 16 vCPUs (AMD EPYC 9755).", "r²SCAN+rVV10 states of a free atom in the DFT code (1 atoms): 31 s on 8 vCPUs (AMD EPYC).", "r²SCAN+rVV10 single points for the adatom's vibrations in the DFT code, 2 runs (65 atoms): 27 to 69 s each on one H100.", "PBEsol relaxation of a bulk metal in the DFT code (1 atoms): 8 s on 8 vCPUs (AMD EPYC).", "PBEsol relaxation of a clean slab, 2 runs (64 atoms): 82 to 1,197 s each on 16 vCPUs (AMD EPYC 9755, Intel Xeon).", "PBEsol single point of a clean slab, with the search for lower states, in the DFT code (64 atoms): 969 s on 16 vCPUs (AMD EPYC 9755).", "PBEsol states of a free atom in the DFT code (1 atoms): 13 s on 8 vCPUs (AMD EPYC).", "PBEsol points that settle a minimum, and its search for lower states, in the DFT code (65 atoms): 40 s on one H100.", "PBEsol points that settle a saddle, and its search for lower states, in the DFT code, 3 runs (65 atoms): 45 to 54 s each on one H100.", "RPBE relaxation of a bulk metal in the DFT code (1 atoms): 9 s on 8 vCPUs (AMD EPYC).", "RPBE relaxation of a clean slab, 2 runs (64 atoms): 59 to 1,533 s each on 16 vCPUs (AMD EPYC 9755, Intel Xeon 6975P-C).", "RPBE single point of a clean slab, with the search for lower states, in the DFT code (64 atoms): 1,352 s on 16 vCPUs (AMD EPYC 9755).", "RPBE states of a free atom in the DFT code (1 atoms): 13 s on 8 vCPUs (AMD EPYC).", "RPBE points that settle a minimum, and its search for lower states, in the DFT code (65 atoms): 50 s on one H100.", "RPBE points that settle a saddle, and its search for lower states, in the DFT code, 3 runs (65 atoms): 58 to 83 s each on one H100."]}